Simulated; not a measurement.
{"formula": "Hf2Ni9Ge", "space_group": "P4/mmm", "property": "Bader charges", "method": {"name": "r²SCAN, with Bader's analysis of the density", "program": "our DFT code", "known_error": "In our tests on over 100 crystals, our DFT code's and VASP's mean charges of an element differed by 0.01 e in the median, and by about 0.3 e at most, in perchlorates, where our DFT code's match a calculation with all the electrons."}, "notes": ["Sites are numbered by element in the order of the structure's list, and are given only where an element's atoms differ by 0.05 e or more.", "A Bader charge is not an oxidation state: in a salt it's usually smaller, and in an alloy it also counts how the atoms share the space.", "Our own script averages the atoms' charges, and gives any maximum of the density on a bond between two like atoms of a non-metal or metalloid to those atoms.", "Electrons between the atoms, as in an electride, count as an atom's unless the density has a maximum there.", "The values leave out spin–orbit coupling."], "structure": {"cell": {"a": 3.659, "c": 10.811}, "sites": [["Hf", "2g", 0, 0, 0.3282], ["Ni", "1c", 0.5, 0.5, 0], ["Ni", "2e", 0, 0.5, 0.5], ["Ni", "2h", 0.5, 0.5, 0.3266], ["Ni", "4i", 0, 0.5, 0.1551], ["Ge", "1a", 0, 0, 0]], "relaxed_in": "r²SCAN", "starting_structure": "a calculated one from the Alexandria database"}, "values": {"mean_charges_e": {"Hf": 1.6, "Ni": -0.38, "Ge": 0.18}, "charges_of_unlike_sites_e": {"Ni1": -0.06, "Ni2": -0.53, "Ni3": -0.53, "Ni4": -0.3}, "mean_basin_volumes_Å3": {"Hf": 11.8, "Ni": 12.0, "Ge": 12.7}}, "ground_state": {"method": "r²SCAN", "program": "our DFT code", "energy_above_hull_meV_per_atom": 19, "magnetic_order": "none"}, "run_times": {"this_property": ["Our DFT code, r²SCAN single point with Bader charges (12 atoms, 588 k-points): 56 s on 4 vCPUs (AMD EPYC)."]}}